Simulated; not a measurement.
{"formula": "Nd3Au3Sb4", "space_group": "I-43d", "property": "Mössbauer parameters", "of": {"nucleus": "197Au"}, "method": {"name": "r²SCAN+rVV10", "program": "our DFT code", "known_error": "Those of linear gold(I) were 11 to 38% too small, and those of square-planar gold(III) up to 1.9 mm/s off, most of all where the measured one is near zero."}, "notes": ["Spin–orbit coupling is left out, which can move the gradients at and beside Au and Sb. In our tests it moved some heavy elements' by next to nothing, and Bi's in Bi₂Se₃ by over half.", "The line was fitted to shifts from −1.47 to +2.45 mm/s, so one outside that range may be further off.", "The remaining notes are on the crystal's structure and ground state.", "Nd is calculated as trivalent, with its 4f electrons held in the core, so their moment and levels are left out. Its PAW file is pslibrary's, regenerated with an added f projector that was set by agreement with VASP.", "Without spin–orbit coupling, a narrow gap in r²SCAN+rVV10 of a compound of Sb, Te, Hg or Tl can be too wide as well as too narrow.", "With spin–orbit coupling a gap in r²SCAN+rVV10 is usually too narrow, so it needn't be nearer the real one than the gap without.", "The ground state's values with spin–orbit coupling are our DFT code's without it, plus the changes that VASP finds in r²SCAN, since our DFT code can't add it with our PAW files that hold 4f electrons in the core."], "caution": "The crystal's structure or ground state is in some doubt; see the notes after the results.", "structure": {"cell": {"a": 10.028}, "sites": [["Nd", "12a", 0.375, 0, 0.25], ["Au", "12b", 0.875, 0, 0.25], ["Sb", "16c", 0.0857, 0.0857, 0.0857]], "relaxed_in": "r²SCAN+rVV10", "starting_structure": "a calculated one from the Open Quantum Materials Database"}, "values": {"sites": {"Au": {"isomer_shift_mm_per_s": null, "quadrupole_splitting_mm_per_s": -0.07, "Vzz_1e21_V_per_m2": -0.62, "asymmetry": 0, "Vzz_axis": "along ⟨100⟩"}}}, "ground_state": {"method": "r²SCAN+rVV10", "program": "our DFT code", "energy_above_hull_meV_per_atom": 0, "magnetic_order_without_4f_moments": "none"}, "notes_on_the_results": {"notes": ["The parameters are for atoms at rest. Velocities are for the γ ray of 77.3 keV. The splitting has the sign of eQVzz, for the ground level's tabulated quadrupole moment Q of +547 mb (Stone, IAEA, INDC(NDS)-0833, 2021).", "At Au the isomer shift comes out as +3.45 mm/s.", "By Löwdin's projections in our DFT code, Au's d orbitals hold 9.59 electrons, and dxy + dx²−y² − (dxz + dyz)/2 − dz² is +0.02, with z along the axis of Vzz. These counts move charge from anions to cations, so they compare only between sites with like neighbours, and to about 0.03 electron. A positive imbalance makes Vzz more positive, but uneven p orbitals, which aren't counted, often outweigh it.", "The isomer shift is against a source in Pt, from the density at the nucleus by a straight line that is fitted to the measured shifts of 12 sites. It misses those by nearly a fifth of their range, so the shift isn't given as a value. Any hyperfine field from the 4f moments of Nd is left out.", "The remaining notes are on the crystal's structure and ground state.", "The ground state's band edges weren't searched for again with spin–orbit coupling, so its gap with that may be too wide."]}, "run_times": {"this_property": ["Our DFT code, r²SCAN+rVV10 single point with electric field gradients (20 atoms, 5×5×5 k-mesh): 47 s on 4 vCPUs (Intel Xeon).", "Our DFT code, r²SCAN+rVV10 single point (20 atoms, 5×5×5 k-mesh): 74 s on 4 vCPUs (AMD EPYC).", "Together these used 8.1 vCPU-minutes."]}}